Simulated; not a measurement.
{"formula": "UPt4Au", "space_group": "F-43m", "property": "phonon-limited electrical resistivity", "method": {"name": "An attempt at harmonic phonons and their coupling to each spin's electrons by linear response in PBEsol, without spin–orbit coupling", "program": "dft", "known_error": "It leaves out magnons and disorder of the spins, and in our tests it gave 0.24 to 0.79 times the measured resistivities of seven magnets that are ordered at 300 K, and Fe's current a polarisation of 21%, against 77% measured in a film (arXiv:2412.20531), but no crystal in those tests has f electrons among its bands."}, "notes": ["It's in PBEsol since we don't run r²SCAN's linear response on magnets.", "The remaining notes are on the crystal's structure and ground state.", "A partly filled 5f shell has several states in r²SCAN, and a calculation can end in one that is up to 0.1 eV per atom above the lowest, with another gap and another ranking of the magnetic orders. In our tests, r²SCAN's volumes for metals with moments on uranium ran from 4% too small to 7% too large.", "DFT can miss strong correlation in the 5f bands of uranium, so the real states at the Fermi level may be quite different.", "r²SCAN can give a metal moments that are too large, or that the real one lacks, and can choose the wrong order."], "caution": "The crystal's structure or ground state is in some doubt; see the notes after the results.", "values": {"resistivity_300K_microohm_cm": null}, "structure": {"cell": {"a": 7.54}, "sites": [["U", "4a", 0, 0, 0], ["Pt", "16e", 0.6245, 0.6245, 0.6245], ["Au", "4c", 0.25, 0.25, 0.25]], "relaxed_in": "r²SCAN", "starting_structure": "a calculated one from the Materials Project"}, "ground_state": {"method": "r²SCAN", "program": "dft", "energy_above_hull_meV_per_atom": 0, "magnetic_order": "antiferromagnetic"}, "notes_on_the_results": {"notes": ["No value is given. Its moments change by 61% with the smearing and k-points of the linear response, so they are too fragile for it. For the linear response, the crystal was first relaxed again in PBEsol, where its volume is 3.7% smaller. The moments within its atoms' spheres are 31% below the ground state's. PBEsol treats the f electrons of U as ordinary band electrons, which is wrong where they are nearly localised.", "The remaining notes are on the crystal's structure and ground state.", "The ground state's moments on uranium are the spins alone, without the orbital moments that spin–orbit coupling brings. The real moments on uranium, and their order, may be quite different, and in many such metals they vanish.", "In its magnetic order, a distortion strains the crystal by up to 0.4% and shifts atoms by up to 0.03 Å, which is averaged out in the structure that is given.", "Spin–orbit coupling takes the ground state's density of states at the Fermi level from 0.52 to 0.65 per eV per atom."]}, "run_times": {"this_property": ["PBEsol single point, 2 runs (12 atoms, spin-polarised): 12 s (49 k-points) and 46 s (500 k-points) on 4 vCPUs (Intel Xeon).", "PBEsol relaxation (12 atoms, 196 k-points, spin-polarised, 7 steps): 2.6 min on 16 vCPUs (Intel Xeon).", "PBEsol DFPT electron–phonon coupling with its ground state and Boltzmann resistivity, stopped early after an imaginary phonon (12 atoms, 128 k-points, 16-point q-mesh, spin-polarised): 3.1 h on 60 vCPUs (Intel Xeon).", "Together these used 189 vCPU-hours."]}}